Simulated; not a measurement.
{"formula": "DyNiP", "space_group": "P6_3/mmc", "property": "Bader charges", "method": {"name": "r²SCAN, with Bader's analysis of the density", "program": "our DFT code", "known_error": "In our tests on ten compounds of lanthanides with 4f in the core, our DFT code's charge on the lanthanide was 0.03 to 0.08 e higher than VASP's, and no other element's differed by more."}, "notes": ["A Bader charge is not an oxidation state: in a salt it's usually smaller, and in an alloy it also counts how the atoms share the space.", "Our own script averages the atoms' charges, and gives any maximum of the density on a bond between two like atoms of a non-metal or metalloid to those atoms.", "Electrons between the atoms, as in an electride, count as an atom's unless the density has a maximum there.", "The remaining notes are on the crystal's structure and ground state.", "Dy is calculated as trivalent, with its 4f electrons held in the core, so their moment and levels are left out. Its PAW file is pslibrary's, regenerated with an added f projector that was set by agreement with VASP."], "structure": {"cell": {"a": 3.872, "c": 15.427}, "sites": [["Dy", "2a", 0, 0, 0], ["Dy", "2b", 0, 0, 0.25], ["Ni", "4f", "1/3", "2/3", 0.1284], ["P", "4f", "1/3", "2/3", 0.623]], "relaxed_in": "r²SCAN", "starting_structure": "a calculated one from the Materials Project"}, "values": {"mean_charges_e": {"Dy": 1.68, "Ni": -0.46, "P": -1.22}, "mean_basin_volumes_Å3": {"Dy": 15.4, "Ni": 14.7, "P": 20.0}}, "ground_state": {"method": "r²SCAN", "program": "our DFT code", "energy_above_hull_meV_per_atom": 0, "magnetic_order_without_4f_moments": "none"}, "run_times": {"this_property": ["Our DFT code, r²SCAN single point with Bader charges (12 atoms, 676 k-points): 32 s on 4 vCPUs (AMD EPYC)."]}}